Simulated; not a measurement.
{"title": "The residual resistivity of Al3Ti (D022) with Ti on sites of Al, 12.0 for each 100 of all its sites, which is 16% of its Al sites", "composition, at.%": {"Ti": 37.0, "Al": 63.0}, "the perfect crystal": "Al3Ti (D022), I4/mmm (139)", "series": ["The residual resistivity of Al3Ti (D022) with Ti on sites of Al", "The residual resistivity of Al3Ti (D022) with defects, about 12 for each 100 of all the crystal's sites", "The residual resistivity of aluminides with the other element on sites of Al, about 12 for each 100 of all the crystal's sites"], "method": "The Kubo–Greenwood formula, summed by our own script on the levels and velocities of plane-wave PAW DFT in VASP 6.6.1, in PBEsol, r²SCAN and LDA, all on structures that PBEsol relaxed at 400 eV on 2×2×2 k-points. Each method has one self-consistent run on each cell, on 8 other inequivalent k-points, at 400 eV, with a Gaussian smearing of 0.1 eV and the PBE PAW datasets Al and Ti_pv. The moments are collinear and began parallel, but were free to turn over, and no other magnetic order was tried. Each spin's resistivity is fitted alone, and the two are combined in parallel, as if no spin flipped. PBEsol comes first, since r²SCAN tends to overestimate metals' moments. Since weak moments are easily lost, each run's charge first settled without spin, and moments of 1.2 μB on each Ti then had 20 steps of plain mixing, before Pulay's. The atoms' relaxation had no spin. The perfect crystal was run without spin. A periodic cell conducts perfectly by itself, so each one's conductivity, as a mean over directions, was summed with an added scattering rate η of 0.1 to 0.5 eV (a Lorentzian's half width), and fitted to 1/(ρ + aη) + cη. The result is the cells' mean ρ, and the extrapolation is our own. The atoms are at rest, so it leaves out phonons, as well as grain boundaries, surfaces, spin–orbit coupling and localisation beyond the cell.", "structures found by": "Three supercells of different shapes each had 48 Ti and 144 Al sites. In each, 23 random Al atoms were replaced by Ti. Each cell was shaken and relaxed on the learned potential PET-MAD, and PBEsol then relaxed its atoms and its cell. The disorder is frozen in, and wasn't annealed. We didn't calculate whether the crystal would hold so much, or would hold it in this form, so a real film may instead have other defects, clusters or a second phase.", "our tests": "We compared about 680 of our results with about 3 defects for each 100 sites, in PBEsol, with the dilute limit by another method and program, which they needn't match exactly. In hosts with ample carriers, about 530 defects with no spin gave a median of 0.99 times that limit, with four fifths between 0.78 and 1.22 times, and all between 0.3 and 2.5. Another 70 weak scatterers, whose limit is under 5 µΩ·cm, gave 0.8 to 2.3 times, and 34 that were run with spin 0.2 to 1.9. In semimetals and other hosts with few carriers, 46 gave 0.1 to 3.3 times. That leaves out the cases that we call unresolved and ten whose guests lay in another place, and no larger amount was compared. The functionals share these errors, so their spread is no bound on them.", "lab check": "This method narrowly passed its lab check on crystals. r²SCAN (or PBEsol, for three with moments) was off by a factor of 1.32 on average, where our limit for passing is 1.35, against the measured residual resistivities of 21 crystals with 2 to 26% of vacancies or solutes. It gave 0.6 to 1.3 times the measured value, but 3.5 times for one nitride whose perfect crystal is unstable. It put in the right order all ten pairs that differ only in amount, and whose measured values differ by over 20%. None had interstitials or exchanged atoms, and none was of NiAl, TiN, Ru, Mo, Rh or Ir.", "doubts": ["Its moments began parallel, and its electrons' spins never flip. Unaligned moments or spin–orbit coupling could raise the value. r²SCAN tends to overestimate metals' moments.", "Some of these results are doubtful; see the notes after them."], "what failed in a cell": ["In r²SCAN: It passed its time limit."], "results": {"PBEsol": {"the residual resistivity, in µΩ·cm": 176, "the same from each cell alone, µΩ·cm": [184, 169], "the same from η of 0.2 to 0.6 eV, µΩ·cm": 178, "the same for each spin alone, along the starting moments and against them, as a mean over the cells with spin, µΩ·cm": [350, 350], "the same for the perfect crystal, which should give zero, µΩ·cm": 2.6, "states at the Fermi level, per eV and atom": 0.75, "the perfect crystal's states there": 0.42, "mean and largest size of an atom's moment, μB": [0.0, 0.15], "each cell's net moment and the sum of its atoms' moments' sizes, μB": [[0.2, 0.2]]}, "r²SCAN": {"the residual resistivity, in µΩ·cm": 196, "the same from each cell alone, µΩ·cm": [205, 187], "the same from η of 0.2 to 0.6 eV, µΩ·cm": 196, "the same for each spin alone, along the starting moments and against them, as a mean over the cells with spin, µΩ·cm": [430, 360], "the same for the perfect crystal, which should give zero, µΩ·cm": 2.1, "states at the Fermi level, per eV and atom": 0.56, "the perfect crystal's states there": 0.4, "mean and largest size of an atom's moment, μB": [0.08, 0.6], "each cell's net moment and the sum of its atoms' moments' sizes, μB": [[16.6, 18.4], [11.6, 13.5]]}, "LDA": {"the residual resistivity, in µΩ·cm": 176, "the same from each cell alone, µΩ·cm": [182, 169], "the same from η of 0.2 to 0.6 eV, µΩ·cm": 178, "the same for each spin alone, along the starting moments and against them, as a mean over the cells with spin, µΩ·cm": [350, 350], "the same for the perfect crystal, which should give zero, µΩ·cm": 2.7, "states at the Fermi level, per eV and atom": 0.76, "the perfect crystal's states there": 0.43, "mean and largest size of an atom's moment, μB": [0.0, 0.0], "each cell's net moment and the sum of its atoms' moments' sizes, μB": [[0.0, 0.0], [0.0, 0.0]]}}, "the methods' range, as % of their mean": 11, "the resistivity over the number of defects for each 100 of all the sites, µΩ·cm": {"PBEsol": 15, "r²SCAN": 16, "LDA": 15}, "the relaxed cells, in PBEsol": {"density, g/cm³": 3.64, "the perfect crystal's density, g/cm³": 3.43, "swelling over the perfect crystal with as many sites, % by volume (unsure by 0.5 points or more)": 1.6, "the largest principal strain of any cell against the perfect crystal, at equal volumes, % (unsure by up to 2 points)": 1.9, "rms move of the atoms from their sites, Å": 0.06, "shortest and typical distance from an atom of the first element to the nearest of the second, Å": {"Ti–Ti": [2.71, 2.8], "Ti–Al": [2.66, 2.72], "Al–Al": [2.67, 2.74]}}, "the first cell": {"vectors, Å": [[-7.747, 7.749, -8.422], [3.872, 11.637, 8.436], [11.629, 3.872, -8.431]], "atoms, Å": [["Al", 3.88, 11.57, -12.59], ["Al", 3.9, 13.53, -14.72], ["Al", -5.82, 7.71, -6.32], ["Al", -1.94, 9.69, -8.39], ["Al", -1.91, 11.61, -10.52], ["Al", -0.02, 9.71, -10.53], ["Al", -3.9, 7.69, -4.16], ["Al", -1.92, 7.71, -6.34], ["Al", 9.75, 9.65, -8.37], ["Al", -1.92, 7.67, -2.08], ["Al", 0.04, 5.76, -2.1], ["Al", 0.01, 7.7, -4.17], ["Al", -0.01, 9.64, -6.28], ["Al", 1.92, 7.7, -6.32], ["Al", 1.88, 9.67, -8.43], ["Al", 1.91, 11.61, -10.51], ["Al", 3.82, 9.66, -10.53], ["Al", 3.91, 15.48, -12.55], ["Al", 11.68, 9.66, -6.31], ["Al", -5.8, 11.58, -6.25], ["Al", 1.97, 5.79, 0.0], ["Al", 3.91, 5.76, -2.12], ["Al", 3.9, 7.71, -4.19], ["Al", 3.84, 9.63, -6.33], ["Al", 5.82, 7.72, -6.33], ["Al", 5.8, 9.65, -8.33], ["Al", 7.79, 9.61, -10.53], ["Al", 3.85, 5.84, 2.14], ["Al", -1.95, 11.61, -6.27], ["Al", -1.94, 13.55, -8.4], ["Al", 5.81, 7.71, -2.12], ["Al", 0.01, 13.56, -10.5], ["Al", 7.79, 7.72, -4.22], ["Al", 9.75, 7.72, -6.28], ["Al", 1.95, 13.57, -8.39], ["Al", 1.97, 15.5, -10.5], ["Al", 3.89, 13.52, -10.49], ["Al", -1.98, 11.64, -2.15], ["Al", -0.01, 9.68, -2.12], ["Al", -0.02, 13.6, -6.28], ["Al", 1.95, 11.62, -6.27], ["Al", 11.63, 11.65, -4.19], ["Al", -0.01, 9.72, 2.06], ["Al", 1.92, 7.81, 2.13], ["Al", 1.91, 9.69, -0.09], ["Al", 1.9, 11.61, -2.16], ["Al", 3.87, 11.6, -4.2], ["Al", 3.9, 13.58, -6.33], ["Al", 5.78, 11.59, -6.32], ["Al", 5.85, 15.5, -10.51], ["Al", 7.74, 13.54, -10.51], ["Al", 5.85, 17.46, -8.4], ["Al", 13.57, 11.73, -2.11], ["Al", 3.86, 7.82, 4.22], ["Al", 3.85, 9.74, 2.09], ["Al", 5.77, 7.79, 2.09], ["Al", 5.79, 9.68, -0.02], ["Al", 5.82, 11.61, -2.13], ["Al", 7.75, 9.67, -2.1], ["Al", 7.77, 11.62, -4.21], ["Al", 9.76, 11.6, -6.33], ["Al", -0.01, 15.57, -4.23], ["Al", 1.92, 15.55, -6.29], ["Al", 9.69, 9.71, 0.01], ["Al", 9.68, 11.63, -2.07], ["Al", -1.94, 13.62, -0.01], ["Al", -1.91, 15.56, -2.11], ["Al", -0.02, 13.6, -2.12], ["Al", 11.6, 15.56, -4.18], ["Al", -0.02, 13.56, 2.1], ["Al", 1.91, 11.66, 2.07], ["Al", 1.91, 13.57, -0.04], ["Al", 1.91, 15.54, -2.14], ["Al", 3.9, 17.47, -6.28], ["Al", 13.59, 13.6, -0.02], ["Al", 3.91, 9.71, 6.29], ["Al", 3.87, 11.67, 4.2], ["Al", 3.84, 13.56, 2.1], ["Al", 5.78, 11.68, 2.07], ["Al", 5.74, 13.58, 0.0], ["Al", 5.77, 15.52, -2.14], ["Al", 7.72, 13.6, -2.06], ["Al", 7.76, 15.52, -4.22], ["Al", 7.78, 17.5, -6.27], ["Al", -1.91, 17.46, -0.01], ["Al", 5.83, 11.68, 6.3], ["Al", 0.0, 17.48, -2.1], ["Al", 7.74, 11.69, 4.14], ["Al", 7.72, 13.6, 2.08], ["Al", 9.67, 11.65, 2.04], ["Al", 9.68, 15.55, -2.04], ["Al", 11.61, 13.6, -2.11], ["Al", 3.86, 19.4, -4.22], ["Al", 11.65, 13.57, 2.06], ["Al", 5.83, 19.37, -6.34], ["Al", -3.84, 3.86, -4.2], ["Al", -3.86, 5.84, -6.31], ["Al", 1.91, 15.49, 2.11], ["Al", 1.92, 17.46, -0.03], ["Al", 1.92, 19.44, -2.13], ["Al", 3.83, 17.47, -2.15], ["Al", 9.76, 5.82, -8.48], ["Al", -1.88, 3.88, -2.07], ["Al", 0.02, 1.95, -2.1], ["Al", 0.01, 3.88, -4.21], ["Al", -0.03, 5.81, -6.34], ["Al", 5.75, 17.45, -0.02], ["Al", 7.71, 17.45, -2.05], ["Al", 7.73, 19.41, -4.15], ["Al", 7.76, 21.31, -6.3], ["Al", 9.73, 19.39, -6.31], ["Al", -5.78, 9.67, -8.38], ["Al", 1.96, 3.85, -2.07], ["Al", 3.89, 1.98, -2.13], ["Al", 3.88, 3.87, -4.28], ["Al", 3.85, 5.81, -6.34], ["Al", 5.83, 3.88, -6.37], ["Al", 5.79, 7.79, -10.47], ["Al", 0.02, 11.62, -12.64], ["Al", 7.81, 5.82, -6.33], ["Al", 1.99, 11.62, -14.73], ["Ti", -3.86, 19.37, -0.01], ["Ti", 9.7, 13.61, 4.15], ["Ti", -3.87, 7.76, -8.44], ["Ti", -3.86, 9.6, -6.27], ["Ti", -1.92, 5.79, -4.22], ["Ti", -0.02, 7.75, -8.47], ["Ti", 1.9, 9.67, -12.66], ["Ti", 0.06, 3.86, 0.05], ["Ti", 1.95, 5.77, -4.23], ["Ti", 1.99, 7.72, -2.11], ["Ti", 3.77, 7.75, -8.45], ["Ti", 5.83, 9.65, -12.63], ["Ti", 5.81, 11.5, -10.47], ["Ti", -3.85, 11.59, -8.33], ["Ti", -3.83, 11.62, -4.29], ["Ti", 5.86, 5.76, -4.25], ["Ti", 7.82, 7.76, -8.37], ["Ti", 7.79, 9.69, -6.25], ["Ti", 1.97, 13.52, -12.6], ["Ti", -1.97, 9.59, -4.21], ["Ti", 9.68, 13.54, -8.4], ["Ti", 0.0, 11.65, -8.34], ["Ti", -0.06, 11.65, -4.28], ["Ti", 0.07, 7.71, -0.04], ["Ti", 1.94, 9.62, -4.18], ["Ti", 3.89, 9.69, -2.13], ["Ti", 3.82, 11.57, -8.41], ["Ti", 5.85, 13.44, -12.57], ["Ti", 5.86, 13.51, -8.4], ["Ti", 13.56, 9.73, -4.17], ["Ti", -3.92, 13.69, -2.12], ["Ti", 3.84, 7.74, -0.03], ["Ti", 5.84, 9.65, -4.25], ["Ti", 7.73, 11.49, -8.38], ["Ti", 7.8, 13.49, -6.35], ["Ti", 0.01, 15.47, -8.38], ["Ti", 7.7, 9.72, 2.07], ["Ti", 9.73, 9.69, -4.18], ["Ti", 3.95, 17.49, -10.5], ["Ti", -1.98, 13.66, -4.18], ["Ti", -0.06, 11.67, -0.01], ["Ti", 1.95, 13.59, -4.21], ["Ti", 3.85, 13.53, -2.15], ["Ti", 3.92, 15.55, -8.39], ["Ti", 3.87, 15.53, -4.23], ["Ti", 5.91, 15.47, -6.29], ["Ti", 1.93, 9.77, 4.19], ["Ti", 13.58, 15.52, -2.14], ["Ti", 3.83, 11.64, -0.06], ["Ti", 5.81, 13.56, -4.24], ["Ti", 7.8, 15.6, -8.43], ["Ti", 9.64, 15.51, -6.32], ["Ti", 5.84, 9.75, 4.17], ["Ti", 7.71, 11.62, 0.01], ["Ti", 9.67, 13.59, -4.21], ["Ti", 9.67, 13.64, 0.02], ["Ti", 3.9, 19.38, -8.45], ["Ti", 0.02, 15.55, 0.0], ["Ti", 1.85, 17.51, -4.25], ["Ti", 1.94, 13.58, 4.26], ["Ti", 3.84, 15.47, -0.03], ["Ti", 5.75, 15.51, 2.11], ["Ti", 5.83, 17.52, -4.18], ["Ti", 1.89, 7.77, -10.53], ["Ti", 7.79, 19.42, -8.43], ["Ti", 5.81, 13.63, 4.19], ["Ti", 7.62, 15.51, 0.06], ["Ti", 9.71, 17.47, -4.13], ["Ti", 5.81, 5.78, -8.41], ["Ti", 11.65, 17.47, -2.06], ["Ti", 11.73, 15.56, -0.04]]}, "notes_on_the_results": {"doubts": ["It rests on only 2 of the three cells."]}, "run_times": ["relaxations with the learned potential PET-MAD, and not DFT, 4 runs (192 atoms): 25 to 32 s each on 4 vCPUs (AMD EPYC, Intel Xeon).", "PBEsol relaxation, in VASP, 4 runs (192 atoms): 343 to 1,725 s each on 32 vCPUs (AMD EPYC).", "r²SCAN single point with optical matrix elements, in VASP, 5 runs (192 atoms): 886 to 13,585 s each on 32 vCPUs (AMD EPYC, Intel Xeon).", "PBEsol single point with optical matrix elements, in VASP, 6 runs (192 atoms): 822 to 8,927 s each on 32 vCPUs (AMD EPYC, Intel Xeon).", "LDA single point with optical matrix elements, in VASP, 6 runs (192 atoms): 709 to 5,873 s each on 32 vCPUs (AMD EPYC, Intel Xeon).", "single point with optical matrix elements, in VASP, with no result as it passed its time limit: 36,004 s on 32 vCPUs (Intel Xeon)."]}